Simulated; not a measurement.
{"formula": "LaRh2Ga", "space_group": "R-3m", "property": "optical response and colour of a metal", "method": {"name": "r²SCAN", "program": "dft", "known_error": "In our tests on 21 metals, its reflectance near 633 nm missed the measured one by 4 percentage points in the median, but by 19 to 28 in copper, TiN and AuAl₂, and in an earlier test by 38 in VN."}, "notes": ["The spectrum is that of independent particles, without local fields or spin–orbit coupling. The free electrons' damping isn't calculated, but taken as 0.1 eV. The transitions between bands are smeared by 0.1 eV, and their lifetimes, which would smooth peaks and dips, are left out.", "A reflectance is a flat surface's at normal incidence, and the colour is that of its mirror reflection in daylight. They and ε are means over polarisations. The film is free-standing and has that mean ε, and the sunlight is AM1.5G. The sphere is far smaller than the wavelength, and a value for a range is a mean over photon energy. The dip is the lowest clear local minimum from 390 to 750 nm, and its place is only rough.", "r²SCAN misplaces the f levels of La, so the transitions from or to them are unreliable.", "The lowest plasmon is taken as the first energy at which ε₁ rises through zero with an ε₂ under 2, or under 5 if that zero is sharp. The strongest peak of energy loss can lie far higher. Over 8 eV ε₁ often grazes zero, so the plasmon can be many eV wide, and another zero could have counted. Its energy hasn't been tested against measurement."], "values": {"unscreened_plasma_energy_of_free_electrons_eV": 4.03, "least_unscreened_plasma_energy_over_polarisations_eV": 3.73, "polarisation_of_plasmon_and_onset": "across c", "lowest_plasmon_eV": 11.82, "interband_onset_eV": null, "reflectance_percent": {"450 nm": 56, "550 nm": 59, "633 nm": 55, "650 nm": 55}, "permittivity_at_633_nm": {"ε1": 0.65, "ε2": 23}, "dip_in_reflectance": {"wavelength_nm": 620, "reflectance_percent": 55}, "interband_ε2": {"0.5 eV": 36, "0.75 eV": 45, "1 eV": 36, "1.25 eV": 33, "1.5 eV": 29, "2 eV": 23, "3 eV": 15, "5 eV": 5.6}, "colour_CIELAB": {"L*": 81, "a*": -3, "b*": 1, "C*": 4}, "sunlight_absorbed_by_an_opaque_piece_percent": 41, "daylight_through_a_10_nm_film_percent": 19, "width_of_hyperbolic_range_eV": 0.0, "absorption_of_a_small_sphere_in_water_um2_per_um3": {"400 to 700 nm": 13, "700 to 1350 nm": 4.8}, "mean_interband_ε2_from_800_to_2500_nm": 37}, "structure": {"cell": {"a": 4.28, "c": 14.847}, "sites": [["La", "3a", 0, 0, 0], ["Rh", "6c", 0, 0, 0.2088], ["Ga", "3b", 0, 0, 0.5]], "relaxed_in": "r²SCAN", "starting_structure": "a calculated one from the Alexandria database"}, "ground_state": {"method": "r²SCAN", "program": "dft", "energy_above_hull_meV_per_atom": 101, "magnetic_order": "none"}, "notes_on_the_results": {"notes": ["The free electrons' plasma energy is 4.03 eV (4.2 across c and 3.7 along c). The plasmon is given for light polarised across c, where the crystal conducts best. That polarisation's ε₁ first rises through zero at 0.58 eV, but with an ε₂ of 51 that is too damped to count as a plasmon. The lowest zero that is sharp, or has little loss, is the plasmon at 11.82 eV.", "Up to 8 eV, the mean ε₂ of the transitions between bands has a local peak of 46 at 0.8 eV. For light polarised across c, the ε₂ of the transitions between bands is already over 1 at 0.3 eV, the lowest energy that is looked at, so no onset is given. A clear window, in which it stays under 1 just above the plasmon, is looked for only where the plasmon lies under 5 eV.", "At 633 nm, by axis, ε is −2.0 + 27i across c and 6.0 + 16i along c. Depending on the polarisation, it reflects 60% across c and 46% along c, a contrast of 14 points.", "The absorption of a small sphere of it in water has no strong, clear peak between 0.5 and 5 eV, but rises to 97 μm² per μm³ by 5 eV. The sphere's plasmon needs ε₁ near −3.5 and a small ε₂.", "From 1.42 eV to 3.10 eV, ε₁ is negative for one polarisation and positive for another, and that is the widest of several such stretches. But to count as hyperbolic it has to be larger in size than ε₂ in both, and no such range is 0.05 eV wide. Within that stretch it comes nearest at 2.32 eV, where ε is −10 + 25i across c and 5.7 + 16i along c."]}, "run_times": {"this_property": ["r²SCAN single point with independent-particle optics (4 atoms, 700 k-points, 175-point k-mesh for the optics, 76 bands, k·p interpolation between the k-points): 50 s on 4 vCPUs (Intel Xeon)."]}}